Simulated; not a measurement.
{"formula": "BaGaSn3", "space_group": "I4mm", "property": "plasma frequency and Fermi velocity", "method": {"name": "r²SCAN", "program": "The DFT code and BoltzTraP2 26.3.1", "known_error": "In our tests on 28 metals, its plasma frequencies missed the measured ones by 13% in the median and were mostly too high, most of all in the magnets Fe and FeSn, at 1.7 and 2.6 times the measured."}, "notes": ["BoltzTraP2 interpolated the bands from 398 irreducible k-points. The sums over the Fermi surface are at 300 K, without spin–orbit coupling. The plasma frequency is Drude's, unscreened. All electrons are taken to have one mean free path λ, which isn't calculated. Correlations that make electrons heavier are left out.", "The remaining notes are on the crystal's structure and ground state.", "r²SCAN puts grey tin, the reference for Sn, about 0.1 eV per atom too far below white tin, the metal (against the real difference in Mehl et al., arXiv:2010.07168). So a metal's formation energy can be about 0.1 eV too high for each Sn atom, as our fit to measured intermetallics also finds, with a wide scatter. That changes its energy above the hull only where elemental Sn is a competing phase."], "structure": {"cell": {"a": 5.343, "c": 10.378}, "sites": [["Ba", "2a", 0, 0, 0], ["Ga", "2a", 0, 0, 0.3514], ["Sn", "2a", 0, 0, 0.6162], ["Sn", "4b", 0, 0.5, 0.2518]], "relaxed_in": "r²SCAN", "starting_structure": "a calculated one from the Alexandria database"}, "values": {"plasma_frequency_eV": 5.64, "rms_fermi_velocity_1e5_m_per_s": 10.1, "resistivity_times_mean_free_path_1e-16_ohm_m2": 17.0, "lowest_plasma_frequency_eV": 1.62, "highest_plasma_frequency_eV": 6.82, "resistivity_times_mean_free_path_along_best_axis_1e-16_ohm_m2": 11.8, "resistivity_times_mean_free_path_along_worst_axis_1e-16_ohm_m2": 132}, "ground_state": {"method": "r²SCAN", "program": "dft", "energy_above_hull_meV_per_atom": 61, "magnetic_order": "none"}, "notes_on_the_results": {"notes": ["The plasma frequency is 6.82 eV in the ab plane and 1.62 along c, with a root mean square of 5.64. On their own k-mesh, these sums have 0.36 states per eV and atom at the Fermi level.", "The resistivity times λ is 11.8 × 10⁻¹⁶ Ω m² in the ab plane and 132 along c, with a harmonic mean of 17.0.", "The remaining notes are on the crystal's structure and ground state.", "The crystal's relaxation began in space group Cm with 5 atoms in the primitive cell, and ended within 0.03 Å of the higher symmetry of space group I4mm."]}, "run_times": {"this_property": ["r²SCAN single point with band energies (5 atoms, 288 k-points, bands at 151 k-points): 31 s on 4 vCPUs (AMD EPYC).", "r²SCAN single point with band energies, 2 runs (5 atoms, 288 k-points): 11 s (bands at 398 k-points) and 14 s (bands at 320 k-points) on 16 vCPUs (AMD EPYC).", "BoltzTraP2, band interpolation and Boltzmann transport, 2 runs (5 atoms, 4 bands): 10 s (398 irreducible k-points) and 11 s (151 irreducible k-points) on 4 vCPUs (AMD EPYC).", "Together these used 10 vCPU-minutes."]}}